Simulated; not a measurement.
{"formula": "Ba5Bi4", "space_group": "Cmce", "property": "spin–orbit splittings at the band edges", "method": {"name": "r²SCAN with spin–orbit coupling", "program": "dft", "known_error": "In our tests on 11 semiconductors with no atom heavier than tellurium, r²SCAN's split-off energies were typically 5% under the measured ones (in Carrier and Wei, arXiv:cond-mat/0403409), while its gaps are usually too narrow, and its spin splittings have had only one test against measurement (Sakano et al., arXiv:1205.3005)."}, "notes": ["The bands, and so the gap, were made self-consistent with spin–orbit coupling, with no atom moved.", "The crystal has an inversion, which with time reversal keeps every level twofold, so no band's spins are split.", "Coordinates of k are in the reciprocal axes of the conventional cell.", "The remaining notes are on the crystal's structure and ground state.", "The ground state's two gaps alone don't show whether spin–orbit coupling has inverted the bands.", "Without spin–orbit coupling, the gap in r²SCAN+rVV10 of a compound of Pb, Bi or Po can be far wider than the real one, as it is in PbTe and Bi₂Te₃.", "With spin–orbit coupling a gap in r²SCAN+rVV10 is usually too narrow, unless the bands are inverted, so it needn't be nearer the real one than the gap without."], "caution": "Some of these results are doubtful; see the notes after them.", "structure": {"cell": {"a": 18.035, "b": 9.2, "c": 9.244}, "sites": [["Ba", "4a", 0, 0, 0], ["Ba", "16g", 0.146, 0.1689, 0.335], ["Bi", "8d", 0.199, 0, 0], ["Bi", "8f", 0, 0.1175, 0.6176]], "relaxed_in": "r²SCAN+rVV10", "starting_structure": "a guess, made by putting other elements into another crystal's structure, and relaxing or resizing it with learned potentials"}, "values": {"r²SCAN_gap_without_the_coupling_eV": 0.23, "r²SCAN_gap_with_the_coupling_eV": 0.1, "valence_top_at": "Γ", "conduction_bottom_at": "near k = (0, 0, 0.42)", "valence_spin_splitting_meV": 0, "valence_spin_splitting_coefficient_α_eV_Å": 0, "conduction_spin_splitting_meV": 0, "conduction_spin_splitting_coefficient_α_eV_Å": 0}, "ground_state": {"method": "r²SCAN+rVV10", "program": "dft", "energy_above_hull_meV_per_atom": 0, "magnetic_order": "none"}, "notes_on_the_results": {"notes": ["In so narrow a gap the coupling may have inverted the bands, which this calculation doesn't check.", "Without the coupling, neither edge is a threefold level that lies clear of the other bands, so no split-off energy is given."]}, "run_times": {"this_property": ["r²SCAN single point, 2 runs (18 atoms): 23 s (3×3×3 k-mesh) and 61 s (48 k-points) on 4 vCPUs (Intel Xeon).", "r²SCAN single point with band energies, 4 runs (18 atoms, 36 k-points): from 19 s (bands at 15 k-points) to 34 s (bands at 34 k-points) on 16 vCPUs (Intel Xeon), summing to 1.7 min.", "r²SCAN single point with band energies (18 atoms, 36 k-points, bands at 7 k-points): 41 s on 4 vCPUs (Intel Xeon).", "r²SCAN+SOC single point with band energies (18 atoms, 3×3×3 k-mesh, with a search for the band edges over many further k-points): 54 s on 16 vCPUs (Intel Xeon).", "Together these used 50 vCPU-minutes."]}}